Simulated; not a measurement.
{"formula": "PdCuZnAl", "space_group": "F-43m", "property": "relaxed structure and formation energy", "method": {"name": "r²SCAN", "program": "dft", "known_error": "On alloys and other crystals with few anions or none in our tests, it missed measured formation enthalpies by 0.05 eV per atom and volumes by 1.5% on average. Its competing phases and elements may have used any of our builds. Put on one zero, their energies agreed within 0.13 meV per atom in nine of ten, but about one magnetic run in fifty ended in another state."}, "notes": ["A learned potential took the relaxation's first steps, and DFT finished it. No distortion of lower symmetry was looked for, except any that an order of spins or orbitals brings, so the crystal may be unstable against one.", "The hull is built from a list of measured and predicted phases of these elements, in the same method. Most of those were relaxed by a learned potential and then loosely by DFT, which in a few left the potential's cell as it was.", "In our tests the cohesive energies of 22 transition metals missed by 0.4 eV per atom on average, and a compound carries its elements' errors in proportion.", "The states at the Fermi level are averaged over about 0.1 eV.", "The formation energy is relative to fcc Pd (ferromagnetic in r²SCAN, unlike the real metal; the moments lower that metal by about 10 meV per Pd atom), fcc Cu, hcp Zn and fcc Al.", "Our list of phases has no other structure of this formula, so none was compared."], "values": {"formation_energy_eV_per_atom": -0.464, "energy_above_hull_meV_per_atom": 54, "cohesive_energy_eV_per_atom": 3.73, "band_gap_eV": 0.0, "states_at_fermi_level_per_eV_per_atom": 0.26, "unenhanced_sommerfeld_coefficient_mJ_per_K2_per_mol_of_atoms": 0.61, "density_g_per_cm3": 8.1, "volume_Å3_per_atom": 13.44, "magnetic_order": "none", "dimensions_of_bonding": 3, "is_polar": false, "nearest_neighbours_Å": {"Cu–Zn": 2.59, "Pd–Al": 2.59, "Pd–Zn": 2.59}, "neighbours": {"Pd": "4 Zn at 2.59 Å, 4 Al at 2.59 Å and 6 Cu at 3.00 Å", "Cu": "4 Zn at 2.59 Å, 4 Al at 2.59 Å and 6 Pd at 3.00 Å", "Zn": "4 Pd at 2.59 Å, 4 Cu at 2.59 Å and 6 Al at 3.00 Å", "Al": "4 Pd at 2.59 Å, 4 Cu at 2.59 Å and 6 Zn at 3.00 Å"}, "lowest_mixture_of_other_formulas": [{"formula": "PdAl", "space_group": "P2_13", "share_of_atoms": 0.5, "formation_energy_eV_per_atom": -0.926, "structure_is_from": "the Materials Project"}, {"formula": "Cu5Zn8", "space_group": "I-43m", "share_of_atoms": 0.342, "formation_energy_eV_per_atom": -0.126, "structure_is_from": "the Materials Project"}, {"formula": "Cu3Zn", "space_group": "Pm-3m", "share_of_atoms": 0.158, "formation_energy_eV_per_atom": -0.076, "structure_is_by_analogy": true}], "energy_above_that_mixture_meV_per_atom": 54}, "structure": {"cell": {"a": 5.991}, "sites": [["Pd", "4a", 0, 0, 0], ["Cu", "4b", 0.5, 0.5, 0.5], ["Zn", "4c", 0.25, 0.25, 0.25], ["Al", "4d", 0.75, 0.75, 0.75]], "relaxed_in": "r²SCAN", "before_relaxation": {"source": "a calculated one from the Open Quantum Materials Database", "space_group": "F-43m", "cell": {"a": 6.05}, "sites": [["Pd", "4a", 0, 0, 0], ["Cu", "4b", 0.5, 0.5, 0.5], ["Zn", "4c", 0.25, 0.25, 0.25], ["Al", "4d", 0.75, 0.75, 0.75]]}}, "notes_on_the_results": {"notes": ["No lower state came from starting with parallel spins."]}, "run_times": {"relaxation_and_ground_state": ["The learned potential PET-MAD, first guess at the structure, which DFT may not use (4 atoms): 13 s on 4 vCPUs (Intel Xeon).", "r²SCAN single point, 4 runs (4 atoms): from 5 s (9×9×9 k-mesh, light settings) to 9 s (6×6×6 k-mesh, spin-polarised) on 4 vCPUs (Intel Xeon), summing to 27 s.", "r²SCAN relaxation, 2 runs (4 atoms): 13 s (9×9×9 k-mesh, 5 steps) and 18 s (16×16×16 k-mesh, 4 steps) on 4 vCPUs (Intel Xeon).", "r²SCAN single point with band energies (4 atoms, 9×9×9 k-mesh, bands at 145 k-points): 10 s on 4 vCPUs (Intel Xeon).", "Together these used 5.4 vCPU-minutes."]}}